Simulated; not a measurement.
{"material": "amorphous Al₆₂La₂₉Si₉ oxide", "nominal_atomic_percent": {"Al": 24.36, "La": 11.39, "O": 60.71, "Si": 3.54}, "how_its_cells_were_made": "The learned potential PET-MAD-S 1.6 cooled 6 melts of about 100 atoms (starting temperature 3300 to 4100 K) at 72 to 91 K/ps, with its pressure corrected to DFT's, to 45% of their starting temperature, and then to 300 K in a few ps. VASP, in r²SCAN+rVV10 without spin, then relaxed each glass's atoms and volume at 0 K. Springs kept the hot anions from pairing. So fast a quench leaves more disorder than a real glass has, and the composition may really crystallise or unmix.", "cell": "Number 4 of 6. One cell's values scatter about the glass's.", "atoms_in_the_cell": {"Al": 24, "La": 12, "O": 60, "Si": 3}, "structure": {"method": "A learned potential's quench, last relaxed in r²SCAN+rVV10 by our DFT code.", "cubic_cell_side_angstrom": 10.931, "positions_angstrom": {"Al": [[10.29, 10.26, 0.82], [8.44, 5.63, 4.93], [0.22, 4.15, 3.72], [6.23, 1.96, 8.87], [6.54, 1.59, 3.71], [6.77, 5.6, 0.22], [6.94, 10.08, 8.25], [10.83, 9.52, 3.83], [0.68, 4.67, 0.82], [0.34, 3.26, 9.34], [1.52, 10.77, 9.31], [5.11, 8.81, 1.6], [5.98, 6.07, 2.82], [7.97, 9.91, 5.21], [8.7, 1.13, 10.05], [3.88, 1.29, 5.33], [6.21, 7.2, 8.51], [5.2, 9.88, 4.24], [7.59, 8.7, 10.91], [9.78, 10.41, 7.55], [3.26, 2.17, 8.44], [3.64, 6.83, 7.3], [1.52, 1.49, 0.83], [5.23, 7.12, 5.24]], "La": [[0.33, 7.3, 9.59], [1.94, 9.17, 6.22], [2.25, 6.87, 2.72], [3.57, 4.82, 10.06], [3.95, 3.37, 2.66], [8.61, 4.5, 8.65], [5.03, 0.59, 0.36], [9.1, 2.52, 5.88], [8.42, 2.89, 1.51], [5.46, 4.05, 6.45], [1.2, 4.93, 6.64], [9.34, 7.37, 2.25]], "O": [[8.56, 10.83, 8.79], [2.01, 3.36, 8.69], [7.69, 4.59, 6.08], [3.57, 7.55, 5.63], [0.92, 2.94, 0.11], [5.96, 1.94, 2.09], [9.38, 8.85, 0.07], [2.64, 6.99, 10.49], [5.59, 6.64, 6.9], [9.97, 8.66, 7.58], [5.74, 0.31, 8.68], [0.36, 6.49, 1.31], [5.15, 5.56, 4.33], [4.74, 7.21, 2.17], [7.12, 1.85, 10.38], [2.1, 9.13, 9.24], [10.49, 4.1, 2.12], [2.68, 1.73, 4.11], [8.19, 4.65, 0.01], [4.33, 7.84, 8.65], [5.22, 2.3, 4.68], [7.7, 5.95, 3.34], [0.5, 10.88, 7.91], [9.1, 9.28, 3.98], [2.48, 4.79, 1.29], [10.57, 3.5, 7.58], [0.21, 5.01, 9.98], [7.38, 7.14, 0.81], [3.62, 2.16, 6.77], [8.73, 7.19, 5.65], [0.04, 9.32, 2.11], [9.14, 0.14, 6.05], [6.75, 8.72, 9.36], [6.57, 9.65, 1.02], [0.91, 8.17, 4.4], [5.9, 5.81, 9.64], [1.77, 4.93, 4.04], [6.69, 10.9, 4.37], [7.21, 9.39, 6.71], [10.02, 4.89, 4.81], [9.13, 0.62, 0.74], [0.27, 2.56, 4.55], [5.78, 4.85, 1.5], [6.02, 8.34, 4.35], [4.11, 9.13, 0.11], [0.77, 0.06, 10.88], [2.92, 0.8, 9.42], [0.74, 1.22, 2.36], [4.74, 2.87, 9.19], [7.16, 2.72, 7.65], [7.97, 6.85, 8.22], [3.22, 1.83, 1.15], [9.68, 2.48, 9.67], [3.57, 5.1, 7.53], [3.99, 10.48, 5.4], [4.48, 10.04, 2.65], [0.77, 10.84, 4.65], [10.25, 6.16, 7.64], [8.05, 2.43, 3.8], [1.86, 7.1, 7.55]], "Si": [[9.15, 7.29, 7.18], [3.36, 8.31, 9.89], [1.12, 1.32, 3.91]]}}, "density": {"method": "The volume that VASP's r²SCAN+rVV10 gave after the learned potential's quench.", "known_error": "It was 4% from the measured density (root mean square) in 45 oxide glasses and dense films.", "g_per_cm3": 4.27}, "thermal_conductivity": {"method": "Calculated by the harmonic theory of Allen and Feldman, in r²SCAN+rVV10 without spin, by our plane-wave PAW DFT code. That relaxed the cell's atoms again at its volume, to 0.003 eV/Å, and found its force constants by perturbation theory, at 500 eV and Γ. They were interpolated to 4×4×4 wavevectors, with the long-ranged forces of the Born charges. A mode's diffusivity sums its couplings to the others by the heat flux, and we gave that sum's delta function a Gaussian's standard deviation of 1.3 meV, which is four spacings of the lower half of the modes. The modes have Bose–Einstein statistics, and the structure is frozen at every temperature. Anharmonicity, the long free paths of sound waves, any electrons' heat and a film's interfaces are left out.", "known_error": "It usually reads low, and it failed its check on films. For about 55 bulk oxide glasses at room temperature, it gave a median 0.8 of the measured value, and 0.65 to 1.1 for eight in ten. About a quarter of those were measured as diffusivities, which we multiplied by our own heat capacities. For 19 oxide and nitride films the median was 0.8 too, but that range was 0.5 to 1.6, and it predicted the changes between one laboratory's films no better than assuming none. In–Zn and In–Ga–Zn oxides read 0.45 to 0.75, and no oxide of Hf or Zr could be checked. Other temperatures are nearly unchecked, and the cold values can be much lower still, as Si₃N₄'s was at 100 K.", "at_300_k_w_per_m_k": 0.914, "along_x_y_and_z_at_300_k_w_per_m_k": [0.879, 0.841, 1.02], "by_temperature_w_per_m_k": {"100 K": 0.428, "150 K": 0.613, "200 K": 0.747, "250 K": 0.844, "300 K": 0.914, "400 K": 1.0, "500 K": 1.05, "600 K": 1.09}}, "dielectric_response": {"method": "Perturbation theory in r²SCAN+rVV10 by our DFT code, on a shifted 2×2×2 mesh, with the ions' part from the harmonic modes at Γ. One soft mode can dominate that part in a cell.", "known_error": "These weren't themselves checked against measurements. In 356 oxide cells both constants were a median 2% above those of a method in VASP, whose static constant erred by about 25% against measured oxides. That one was 1.6 to 1.8 times too high for five of nine films with much La or Zr, and only 0.4 to 0.6 of the four highest measured constants, those of Nb₂O₅, SrTa₂O₆, LaLuO₃ and a bismuth borate.", "electronic_dielectric_constant": 3.22, "static_dielectric_constant": 13.7, "mean_born_charges_e": {"Al": 2.67, "La": 3.95, "O": -2.02, "Si": 3.23}}, "run_times": ["r²SCAN+rVV10 relaxation, perturbation theory with a field and Allen–Feldman sums in our DFT code (99 atoms): 418 s on 16 vCPUs (AMD EPYC)."]}